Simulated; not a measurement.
{"formula": "PdSnS3", "space_group": "C2/m", "property": "Seebeck coefficient against doping and temperature", "of": {"carriers": "holes"}, "method": {"name": "Boltzmann equation at a constant relaxation time, on HSE06's bands with spin–orbit coupling, as our own script fitted them to its levels and r²SCAN's", "program": "The DFT code and BoltzTraP2 26.3.1", "known_error": "In our only tests with gaps over 1 eV in r²SCAN, on three oxides and TiCoSb, whose gaps reach 2.2 eV, it fell short of all 14 measured coefficients, typically by a third. Our checks add no k-points between the lines that a note describes, so a value can occasionally be off by several times what they show, above all where many bands cross near an edge, as in a supercell."}, "notes": ["Each mass is that of one parabolic band with as many holes and the same conductivity or Seebeck coefficient.", "The values without an axis are for grains of all orientations side by side. In so low a symmetry the axes are the conductivity's principal ones, which are found anew at each doping and temperature.", "While one sign of carrier conducts, the coefficient depends on how the relaxation time changes with energy, and not on its length. The second set of values has scattering in proportion to the density of states, which in doped crystals missed measurements by more, nearly always falling short, and sometimes had the wrong sign.", "The highest power factor is sought among the dopings of 10¹⁷ to 10²¹ per cm³ that give the coefficient the carriers' own sign, and leave the Fermi level within 0.5 eV of the gap.", "Doping only moves the Fermi level in the static crystal's bands, which is crude at 10²¹ per cm³. Phonon drag and polarons are left out, and whether the crystal can be so doped or so heated isn't calculated.", "The remaining notes are on the crystal's structure and ground state.", "The gap in r²SCAN+rVV10 is typically 20 to 30% too narrow, by our tests."], "values": {"net_doping_per_cm3": [1e+18, 1e+19, 1e+20, 1e+21], "seebeck_coefficient_microvolt_per_K": {"300 K": [512, 316, 133, 29], "600 K": [594, 396, 204, 65], "900 K": [652, 454, 260, 109]}, "seebeck_coefficient_with_scattering_by_density_of_states_microvolt_per_K": {"300 K": [475, 279, 102, -23], "600 K": [546, 348, 154, -11], "900 K": [590, 392, 196, 19]}, "seebeck_coefficient_by_axis_microvolt_per_K": {"best conducting": {"300 K": [501, 304, 120, 51], "600 K": [572, 374, 182, 91], "900 K": [636, 438, 251, 131]}, "second": {"300 K": [517, 320, 145, 23], "600 K": [612, 415, 225, 60], "900 K": [679, 481, 288, 104]}, "third": {"300 K": [528, 331, 140, -10], "600 K": [604, 406, 208, 24], "900 K": [641, 442, 239, 73]}}, "conductivity_over_relaxation_time_1e18_per_ohm_m_s": {"300 K": [0.025, 0.25, 2.6, 15], "600 K": [0.024, 0.23, 2.3, 14], "900 K": [0.019, 0.19, 1.8, 12]}, "conductivity_over_relaxation_time_by_axis_1e18_per_ohm_m_s": {"best conducting": {"300 K": [0.034, 0.34, 3.2, 19], "600 K": [0.028, 0.28, 2.6, 18], "900 K": [0.02, 0.2, 1.9, 16]}, "second": {"300 K": [0.021, 0.22, 2.3, 17], "600 K": [0.022, 0.22, 2.2, 15], "900 K": [0.019, 0.19, 1.9, 13]}, "third": {"300 K": [0.02, 0.21, 2.2, 8.8], "600 K": [0.021, 0.21, 2.1, 8.8], "900 K": [0.017, 0.17, 1.6, 8.0]}}, "undoped_seebeck_coefficient_microvolt_per_K": {"900 K": -543}, "undoped_seebeck_coefficient_with_scattering_by_density_of_states_microvolt_per_K": {"900 K": -667}, "undoped_seebeck_coefficient_by_axis_microvolt_per_K": {"best conducting": {"900 K": -743}, "second": {"900 K": -650}, "third": {"900 K": 240}}, "undoped_conductivity_over_relaxation_time_1e18_per_ohm_m_s": {"900 K": 3.1e-05}, "undoped_conductivity_over_relaxation_time_by_axis_1e18_per_ohm_m_s": {"best conducting": {"900 K": 4.4e-05}, "second": {"900 K": 3.5e-05}, "third": {"900 K": 1.6e-05}}, "undoped_carriers_of_each_sign_per_cm3": {"900 K": 480000000000000.0}, "fermi_level_below_the_valence_band_top_eV": {"300 K": [-0.09, -0.03, 0.06, 0.26], "600 K": [-0.24, -0.11, 0.02, 0.24], "900 K": [-0.41, -0.23, -0.04, 0.2]}, "conductivity_mass_in_electron_masses": {"300 K": [1.1, 1.1, 1.1, 1.9], "600 K": [1.2, 1.2, 1.2, 2.0], "900 K": [1.5, 1.5, 1.6, 2.3]}, "seebeck_mass_in_electron_masses": {"300 K": [1.2, 1.2, 1.1, 0.95], "600 K": [1.1, 1.1, 1.1, 1.1], "900 K": [1.1, 1.1, 1.1, 1.3]}, "highest_power_factor_over_relaxation_time_1e10_W_per_m_K2_s": {"300 K": 4.6, "600 K": 9.9, "900 K": 16}, "doping_at_that_power_factor_per_cm3": {"300 K": 8e+19, "600 K": 2e+20, "900 K": 4e+20}, "seebeck_coefficient_at_that_power_factor_microvolt_per_K": {"300 K": 147, "600 K": 162, "900 K": 160}, "gap_of_these_bands_eV": 1.97}, "structure": {"cell": {"a": 14.735, "b": 3.595, "c": 9.247, "beta": 107.76}, "sites": [["Pd", "4i", 0.1193, 0, 0.4732], ["Sn", "4i", 0.4127, 0, 0.1864], ["S", "4i", 0.1324, 0, 0.9915], ["S", "4i", 0.3184, 0, 0.3606], ["S", "4i", 0.4154, 0, 0.6992]], "relaxed_in": "r²SCAN+rVV10", "starting_structure": "a guess, made by putting other elements into another crystal's structure, and relaxing or resizing it with learned potentials"}, "ground_state": {"method": "r²SCAN+rVV10", "program": "dft", "energy_above_hull_meV_per_atom": 88, "magnetic_order": "none"}, "notes_on_the_results": {"notes": ["The bands are r²SCAN's, corrected by a fit to HSE06's own levels at 51 k-points. Near the edges the fit misses a point that is left out of it by about 15 meV, on average.", "The bands have a gap of 1.97 eV, against a gap of 1.16 eV in r²SCAN with spin–orbit coupling.", "Within 0.3 eV of their top, the valence bands have maxima at the zone-boundary point k = (0, 0, 0.5) (one valley). Here k is in the reciprocal axes of the conventional cell. Valleys with a barrier of under 15 meV between them count as one. Where two bands cross, the interpolation can make the crossing look like a valley.", "The sums count the calculated bands' states within 1.2 eV of the band edges, with BoltzTraP2's limit on the Fermi function's argument (fd._FD_XMAX) set to 60. For the second set, our script finds the mean squared velocity at each energy in bins of 0.005 meV, on up to eight randomly shifted k-meshes.", "BoltzTraP2 interpolated the bands from 1,555 k-points that symmetry leaves distinct, and misses further points near the edges by about 1 meV. The crystal's lattice planes lie up to 8.8 Å apart, so each k-point near a band edge was put on a line of 16 across the zone, at right angles to those planes. As a check, the sums were repeated with lines of half as many, and with a Fourier series that is smoother from one line to the next, each time with other random shifts. That changes the given tables of Seebeck coefficients and conductivities by 2% or less, with a coefficient's size taken as at least 86 μV/K and at most 500.", "The undoped values hang on the gap, and the coefficient above all on the assumption that electrons and holes have the same relaxation time. At 900 K they hold only for a perfect crystal, since a real one's defects can outnumber so few carriers. At 300 and 600 K so few carriers cross the gap that they aren't given."]}, "run_times": {"this_property": ["r²SCAN single point, 2 runs (10 atoms): 9 s (60 k-points) and 18 s (180 k-points) on 4 vCPUs (AMD EPYC).", "r²SCAN single point with band energies (10 atoms, 60 k-points, bands at 89 k-points): 10 s on 16 vCPUs (AMD EPYC).", "r²SCAN single point with band energies, 2 runs (10 atoms, 60 k-points): 13 s (bands at 30 k-points) and 15 s (bands at 46 k-points) on 4 vCPUs (AMD EPYC).", "r²SCAN+SOC single point with band energies, 7 runs (10 atoms, 60 k-points): from 8 s (bands at 9 k-points) to 70 s (bands at 90 k-points) on 16 vCPUs, summing to 2.9 min.", "Gaussian-process model of a hybrid's correction to the bands, 4 runs: 1 s each on 4 vCPUs (AMD EPYC), summing to 4 s.", "HSE06+SOC single point with band energies, 3 runs (10 atoms, 25 k-points, light settings): from 52 s to 97 s (both of those: bands at 12 k-points) on 16 vCPUs, summing to 3.5 min.", "r²SCAN+SOC single point with band energies, 9 runs (10 atoms, 60 k-points): from 25 s (bands at 143 k-points) to 5.1 min (bands at 142 k-points) on 16 vCPUs (Intel Xeon), summing to 17 min.", "BoltzTraP2, band interpolation and Boltzmann transport, 3 runs (10 atoms): from 20 s (10 bands, 787 irreducible k-points) to 32 s (11 bands, 1,555 irreducible k-points) on 4 vCPUs (AMD EPYC), summing to 80 s.", "BoltzTraP2, band interpolation and search for valleys (10 atoms, 11 bands, 276 irreducible k-points): 5 s on 4 vCPUs (AMD EPYC).", "Together these used 6.4 vCPU-hours."]}}